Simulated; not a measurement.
{"formula": "Zr6FeAg2", "space_group": "P-62m", "property": "plasma frequency and Fermi velocity", "method": {"name": "r²SCAN", "program": "The DFT code and BoltzTraP2 26.3.1", "known_error": "In our tests on 28 metals, its plasma frequencies missed the measured ones by 13% in the median and were mostly too high, most of all in the magnets Fe and FeSn, at 1.7 and 2.6 times the measured."}, "notes": ["BoltzTraP2 interpolated the bands from 1745 irreducible k-points. The sums over the Fermi surface are at 300 K, without spin–orbit coupling. The plasma frequency is Drude's, unscreened. All electrons are taken to have one mean free path λ, which isn't calculated. Correlations that make electrons heavier are left out.", "These are the figures of the magnetic order that is given, and can change much with that order.", "The remaining notes are on the crystal's structure and ground state.", "r²SCAN puts the magnetic metals Cr, Fe and Co too low in energy beside many of their compounds, so one that has been made can seem unstable, most of all where that element is among its competing phases.", "r²SCAN can give a metal moments that are too large, or that the real one lacks, and can choose the wrong order."], "caution": "The crystal's structure or ground state is in some doubt; see the notes after the results.", "values": {"plasma_frequency_eV": 2.3, "rms_fermi_velocity_1e5_m_per_s": 2.14, "resistivity_times_mean_free_path_1e-16_ohm_m2": 22.4, "lowest_plasma_frequency_eV": 1.76, "highest_plasma_frequency_eV": 3.11, "resistivity_times_mean_free_path_along_best_axis_1e-16_ohm_m2": 13.2, "resistivity_times_mean_free_path_along_worst_axis_1e-16_ohm_m2": 34.2}, "structure": {"cell": {"a": 8.084, "c": 3.244}, "sites": [["Zr", "3f", 0.39, 0, 0], ["Zr", "3g", 0.7579, 0, 0.5], ["Fe", "1a", 0, 0, 0], ["Ag", "2d", "1/3", "2/3", 0.5]], "relaxed_in": "r²SCAN", "starting_structure": "a calculated one from the Alexandria database"}, "ground_state": {"method": "r²SCAN", "program": "dft", "energy_above_hull_meV_per_atom": 101, "magnetic_order": "antiferromagnetic", "kind_of_order_is_decided_in_this_method": false}, "notes_on_the_results": {"notes": ["The plasma frequency is 1.76 eV in the ab plane and 3.11 along c, with a root mean square of 2.30. On their own k-mesh, these sums have 0.90 states per eV and atom at the Fermi level.", "The resistivity times λ is 34.2 × 10⁻¹⁶ Ω m² in the ab plane and 13.2 along c, with a harmonic mean of 22.4.", "The remaining notes are on the crystal's structure and ground state.", "The magnetic order is undecided, since the lowest states are too close to rank with confidence.", "In its magnetic order, a distortion shifts atoms by up to 0.01 Å, which is averaged out in the structure that is given."]}, "run_times": {"this_property": ["r²SCAN single point with band energies, 13 runs (18 atoms, 234 k-points, spin-polarised): from 80 s (bands at 48 k-points) to 4.3 min (bands at 320 k-points) on 16 vCPUs (AMD EPYC), summing to 42 min.", "BoltzTraP2, band interpolation and Boltzmann transport, 5 runs (18 atoms, 30 bands): from 5 s (48 irreducible k-points) to 24 s (1,745 irreducible k-points) on 4 vCPUs (AMD EPYC), summing to 50 s.", "Together these used 11 vCPU-hours."]}}